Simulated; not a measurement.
{"formula": "In3Ga4Sn", "space_group": "Pmmn", "property": "Bader charges", "method": {"name": "r²SCAN, with Bader's analysis of the density", "program": "our DFT code", "known_error": "In our tests on over 100 crystals, our DFT code's and VASP's mean charges of an element differed by 0.01 e in the median, and by about 0.3 e at most, in perchlorates, where our DFT code's match a calculation with all the electrons."}, "notes": ["Sites are numbered by element in the order of the structure's list, and are given only where an element's atoms differ by 0.05 e or more.", "A Bader charge is not an oxidation state: in a salt it's usually smaller, and in an alloy it also counts how the atoms share the space.", "Our own script averages the atoms' charges, and gives any maximum of the density on a bond between two like atoms of a non-metal or metalloid to those atoms.", "Electrons between the atoms, as in an electride, count as an atom's unless the density has a maximum there.", "The values leave out spin–orbit coupling.", "The remaining notes are on the crystal's structure and ground state.", "r²SCAN puts grey tin, the reference for Sn, about 0.1 eV per atom too far below white tin, the metal (against the real difference in Mehl et al., arXiv:2010.07168). So a metal's formation energy can be about 0.1 eV too high for each Sn atom, as our fit to measured intermetallics also finds, with a wide scatter. That changes its energy above the hull only where elemental Sn is a competing phase."], "values": {"mean_charges_e": {"In": 0.14, "Ga": -0.14, "Sn": 0.13}, "charges_of_unlike_sites_e": {"In1": 0.19, "In2": 0.11, "Ga1": -0.14, "Ga2": -0.25, "Ga3": -0.08}, "mean_basin_volumes_Å3": {"In": 25.2, "Ga": 20.5, "Sn": 26.1}}, "structure": {"origin_choice": 2, "cell": {"a": 3.995, "b": 6.16, "c": 14.927}, "sites": [["In", "2a", 0.25, 0.25, 0.0512], ["In", "4e", 0.25, 0.5055, 0.8046], ["Ga", "2a", 0.25, 0.25, 0.6358], ["Ga", "2b", 0.25, 0.75, 0.0895], ["Ga", "4e", 0.25, 0.0413, 0.3472], ["Sn", "2b", 0.25, 0.75, 0.5106]], "relaxed_in": "r²SCAN", "starting_structure": "a calculated one from the Alexandria database"}, "ground_state": {"method": "r²SCAN", "program": "our DFT code", "energy_above_hull_meV_per_atom": 95, "magnetic_order": "none"}, "run_times": {"this_property": ["Our DFT code, r²SCAN single point with Bader charges (16 atoms, 252 k-points): 25 s on 16 vCPUs (Intel Xeon)."]}}